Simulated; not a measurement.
{"formula": "Co2B", "space_group": "I4/mcm", "property": "barrier to an atom's migration", "of": {"atom": "Co", "mechanism": "interstitial", "path": "the easiest"}, "method": {"name": "a search for hops in the learned potential PET-OMat, which gave no path to be calculated in r²SCAN", "program": "UPET 0.3.1 and ASE 3.30", "known_error": "For self-interstitials in our tests, plain r²SCAN was within 0.06 eV of the measured barrier in four pure metals, and 0.8 eV above it in platinum."}, "notes": ["The search ran in the learned potential PET-OMat, in a supercell of 48 atoms that repeats every 8.2 Å, with the crystal's lattice held. The interstitial and its saddles were then relaxed again in a cell of 288 atoms (13.9 Å), whose energies are given.", "Within one search, any second potential only recalculates the energies, with no atom moved, and its figures aren't given here.", "The remaining notes are on the crystal's structure and ground state.", "r²SCAN puts the magnetic metals Cr, Fe and Co too low in energy beside many of their compounds, so one that has been made can seem unstable, most of all where that element is among its competing phases.", "r²SCAN can give a metal moments that are too large, or that the real one lacks, and can choose the wrong order."], "values": {"barrier_eV": null}, "structure": {"cell": {"a": 4.92, "c": 4.26}, "sites": [["Co", "8h", 0.1688, 0.6688, 0], ["B", "4a", 0, 0, 0.25]], "relaxed_in": "r²SCAN", "starting_structure": "a measured one from the Crystallography Open Database"}, "ground_state": {"method": "r²SCAN", "program": "dft", "energy_above_hull_meV_per_atom": 9, "magnetic_order": "ferromagnetic"}, "notes_on_the_results": {"notes": ["No barrier is given, since in the learned potential PET-OMat the extra Co takes a site of B and pushes that atom out, which would then move on in its place.", "The interstitial can rest in several forms. Form A is at (0.50, 0.50, 0.25), with 3 B at 2.00 to 2.16 Å and 8 Co at 2.23 to 2.34 Å (1 atom of B has moved 2.1 Å). Form B, which is 0.83 eV higher, is a pair of Co atoms 1.98 Å apart that share one Co site. Form C, which is 1.82 eV higher, is at (0.00, 0.50, 0.25), with 4 Co at 2.03 Å and 4 B at 2.41 Å.", "Energies are counted from the interstitial's lowest form. The interstitial's lowest hops are one from form B to form B, in which 3 atoms move together, by 1.30, 0.99 and 0.99 Å, with its saddle at 1.46 eV; one from form B to form C, in which 2 atoms move together, by 1.89 and 0.99 Å, at 2.08 eV; one from form A to form C, of 2.35 Å along a, at 2.10 eV in the smaller cell; one from form C to form C, in which 2 atoms move together, by 1.58 and 1.58 Å, at 2.42 eV. A saddle that is given only for the smaller cell couldn't be followed into the larger. Of 7 candidate hops, 4 were followed to a saddle.", "As the potential relaxes them, without DFT, the hops that it followed to a saddle cross the crystal in the ab plane at 1.46 eV, which fails a check and may be far off. That figure doesn't count as a value. Halfway along, and roughly relaxed by the potential in the smaller cell, one hop whose saddle wasn't reached lies at 1.05 eV. The search broke down there, so that is no result. Its band had its highest image at 27.48 eV when given up, which is no result either. Every barrier, place, length and energy here, but the perfect crystal's, comes from structures that the learned potential relaxed and DFT didn't."]}, "run_times": {"this_property": ["The learned potential PET-OMat, relaxations and nudged elastic bands for an interstitial's hops (49 atoms, at least 4 paths, minima and saddles relaxed again with 289 atoms): 16 min on 16 vCPUs (Intel Xeon)."]}}